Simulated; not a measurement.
{"material": "amorphous SiO₂/largely crystalline HfO₂ with an oxide layer of 75% Ca and 25% La", "family": "dipole layers between amorphous silica and largely crystalline hafnia", "design": {"dopant": "La", "codopant": "Ca", "share": 75}, "added_cations_1e14_per_cm2": {"Ca": 5.44, "La": 1.81}, "method": "Learned potentials made this structure. NEP89 quenched the two films, and PET-MAD relaxed them, and then, with every mass set to 25 u, melted the middle of the stack at 5000 K, held it at 3200 K for 4.5 ps, cooled it to 1400 K in 9 ps and then to 100 K, and relaxed it. r²SCAN at 500 eV (PAW, Γ point, dipole correction) then relaxed it for up to 12 steps, towards 0.12 eV/Å. Atoms tagged 0 stayed where the potentials put them, and those tagged 2 moved as one body. The undoped stacks' and crystalline oxides' values were calculated beforehand in the DFT code, with the same PAW files. A threshold shift is the vacuum step of a blank, which is the same stack with a layer of HfO₂, less this stack's.", "check_against_measurements": "This method missed its check: for six elements, differences between mean shifts were 0.32 V off, where 0.25 was allowed and predicting no change gives 0.44. That supports a large change's direction, and not its size. The other quantities are unchecked. No measured shift was compared for Ca.", "limits": "There is no silicon channel, gate metal or fixed charge, and the layer was put at the interface by hand. The potentials have no explicit long-range electrostatics. PET-MAD's energies favour large dipoles more than r²SCAN's do, so it probably exaggerates differences between layers. The slab's free faces can set its gap. The melt's height is fixed by an assumed volume for each oxide, which the added thickness mostly repeats.", "note": "This is one small glass. Its step scatters from glass to glass by 0.6 to 1.2 V, depending on the layer, so only the mean of many is a prediction. A state's shares are as the DFT code divides it among the atoms, and another division would give other shares.", "zero_of_the_shifts": "The blank only adds HfO₂ to HfO₂, which should shift nothing, yet its vacuum step lies 0.26 ± 0.05 V from that of the stack with no layer, for an unknown cause. So the zero of these shifts is unsure by about that much, and those from the blank were mostly more negative than the measured ones.", "threshold_shift_of_all_cells_V": {"mean": -0.811, "standard_error": 0.077, "cells": 128, "mean_from_the_stack_with_no_layer": -0.547}, "r2SCAN": {"vacuum_step_hafnia_less_silica_eV": -0.571, "slab_gap_eV": 4.156, "highest_filled_state_shares": {"O": 0.94, "Si": 0.0, "Hf": 0.02, "Ca": 0.04, "La": 0.0}, "lowest_empty_state_shares": {"O": 0.41, "Si": 0.0, "Hf": 0.58, "Ca": 0.01, "La": 0.0}, "threshold_shift_V": -0.929, "largest_force_left_eV_per_angstrom": 0.102, "dopants": {"Ca": {"effective_coordination_number": 5.4, "oxygen_bond_angstrom": 2.383, "share_of_its_oxygens_on_Si": 0.67, "share_of_its_oxygens_on_Hf": 0.52}, "La": {"effective_coordination_number": 5.7, "oxygen_bond_angstrom": 2.447, "share_of_its_oxygens_on_Si": 0.36, "share_of_its_oxygens_on_Hf": 0.64}}, "Si_O_Si_bridges": 41, "oxygens_on_one_Si": 14, "O_O_bonds": 0}, "structure_from_the_learned_potentials": {"cell_angstrom": [10.5, 10.5, 29.0], "elements": "O Si O O O O Si O O O Si O O O Si O O Si O Si O Si O O O Si O Si Si O Si Si O O O O Si O O O O O Si O O O O O Si Si Si Si O O O O O O O O Si O O Si Si Si O O Si O Si O O Hf O Hf Hf Hf Hf O Hf O Hf Hf O O Hf O Hf O Hf O Hf O O Hf O O O Hf O Hf O O O O O O O O O O Hf O O O O O O O O O O O Hf Hf Hf O Hf O O Hf O O O O Hf O Hf O Hf O O O O Ca La O Ca O O O Ca O Ca Ca La O O O Ca", "tags": "01010000100110100100010101110100001000111101111011010101101111101001001111221122122112121211222211111221222112212122211112221221111212111222212111111111111111111", "positions_angstrom": [[2.121, 7.28, 5.304], [6.372, 8.547, 10.01], [10.264, 1.556, 8.039], [4.452, 0.508, 12.542], [2.691, 8.242, 7.794], [8.355, 8.876, 6.859], [4.831, 10.38, 6.188], [0.05, 10.174, 6.079], [6.316, 0.993, 10.886], [6.27, 8.581, 8.427], [0.687, 0.964, 6.816], [9.721, 6.463, 11.371], [1.512, 2.491, 9.928], [10.127, 7.461, 5.676], [0.502, 7.424, 11.357], [0.096, 8.623, 8.091], [5.405, 4.219, 6.454], [5.411, 5.754, 10.288], [1.073, 3.748, 7.644], [0.381, 2.865, 8.799], [3.674, 9.359, 5.61], [9.267, 2.879, 11.068], [3.021, 3.514, 5.781], [9.58, 4.465, 17.992], [0.8, 4.905, 5.32], [6.824, 4.289, 12.545], [6.226, 3.317, 13.663], [3.134, 0.789, 13.471], [0.868, 6.426, 5.888], [5.941, 4.506, 11.155], [1.425, 3.586, 6.069], [3.498, 0.993, 8.411], [4.831, 1.484, 5.714], [4.603, 10.494, 7.781], [7.699, 9.305, 10.608], [6.742, 6.724, 6.697], [9.913, 8.779, 6.629], [4.023, 2.496, 8.013], [3.668, 0.845, 10.019], [2.536, 4.129, 11.758], [7.92, 0.014, 12.925], [9.274, 9.57, 17.99], [6.857, 8.356, 6.941], [3.967, 6.161, 10.926], [1.626, 6.558, 12.277], [9.645, 3.517, 9.626], [6.443, 7.017, 10.55], [1.055, 6.288, 7.507], [2.961, 5.676, 12.09], [2.774, 5.348, 14.965], [1.317, 7.613, 8.397], [9.552, 7.734, 15.368], [0.813, 2.128, 5.666], [9.986, 7.213, 13.916], [2.126, 0.716, 7.558], [2.339, 9.992, 13.943], [2.083, 1.548, 12.427], [6.137, 9.443, 5.945], [8.916, 1.308, 10.87], [1.375, 7.394, 9.96], [4.842, 0.296, 10.995], [0.112, 3.063, 12.018], [3.614, 5.778, 13.592], [5.452, 5.758, 7.068], [7.733, 0.293, 11.364], [3.242, 7.932, 6.276], [4.287, 6.706, 6.461], [5.063, 9.223, 10.677], [4.372, 2.923, 6.47], [5.309, 5.519, 8.674], [1.663, 2.805, 11.521], [2.129, 6.497, 15.896], [7.483, 0.203, 16.102], [8.047, 5.843, 18.483], [2.554, 3.363, 21.674], [4.304, 4.777, 22.16], [6.362, 8.693, 16.132], [9.797, 3.237, 19.554], [4.304, 10.024, 22.174], [6.058, 5.889, 21.88], [6.168, 8.316, 19.566], [9.552, 3.359, 21.678], [0.804, 4.774, 22.16], [2.727, 8.465, 19.538], [3.002, 1.847, 17.62], [2.553, 0.637, 21.878], [9.418, 8.502, 19.646], [4.302, 8.65, 23.646], [2.374, 2.774, 15.917], [7.8, 3.401, 23.633], [4.387, 0.618, 18.498], [6.298, 4.765, 17.928], [9.554, 2.108, 23.262], [2.553, 8.611, 21.69], [4.3, 3.405, 23.631], [0.805, 10.022, 22.174], [9.077, 1.768, 18.412], [7.072, 7.49, 17.79], [4.202, 2.073, 19.866], [0.699, 5.808, 17.613], [5.875, 9.7, 17.99], [7.806, 4.775, 22.164], [0.803, 6.209, 23.691], [7.711, 9.826, 20.014], [4.304, 0.966, 23.69], [6.051, 3.364, 21.676], [6.051, 8.612, 21.69], [0.887, 4.516, 20.043], [7.824, 4.276, 19.993], [0.804, 0.964, 23.692], [0.806, 3.403, 23.631], [0.012, 9.045, 15.662], [2.554, 7.356, 23.27], [4.219, 4.568, 19.856], [7.809, 6.208, 23.694], [9.554, 0.632, 21.883], [6.056, 0.637, 21.88], [7.734, 7.091, 20.105], [0.939, 1.967, 19.489], [6.156, 1.809, 18.32], [0.799, 9.395, 19.93], [9.555, 5.887, 21.876], [9.552, 8.608, 21.689], [4.304, 6.21, 23.69], [5.885, 3.463, 19.485], [7.802, 10.022, 22.176], [6.054, 2.112, 23.261], [7.968, 8.112, 15.067], [2.501, 3.221, 19.458], [0.862, 1.552, 15.643], [9.643, 6.493, 16.414], [2.555, 2.113, 23.26], [4.322, 9.852, 20.088], [2.552, 5.889, 21.875], [3.865, 4.45, 15.79], [2.89, 9.667, 17.886], [7.705, 0.423, 18.01], [7.804, 0.963, 23.696], [9.555, 7.355, 23.27], [0.804, 8.65, 23.646], [6.056, 7.358, 23.271], [4.465, 7.36, 19.455], [7.799, 8.649, 23.647], [5.069, 9.755, 15.125], [1.572, 4.287, 14.62], [6.196, 1.056, 14.369], [0.667, 0.352, 17.662], [3.615, 1.799, 14.627], [8.167, 7.638, 12.582], [2.057, 6.936, 18.518], [7.196, 5.684, 13.273], [5.038, 7.16, 16.006], [5.942, 5.193, 15.196], [8.236, 3.687, 11.951], [10.242, 5.165, 13.247], [4.103, 5.882, 17.788], [0.018, 10.288, 13.719], [9.95, 6.776, 18.937], [0.186, 8.917, 11.878], [1.955, 4.16, 17.626], [3.185, 8.588, 15.566]]}, "structure_after_r2SCAN": {"cell_angstrom": [10.5, 10.5, 29.0], "elements": "O Si O O O O Si O O O Si O O O Si O O Si O Si O Si O O O Si O Si Si O Si Si O O O O Si O O O O O Si O O O O O Si Si Si Si O O O O O O O O Si O O Si Si Si O O Si O Si O O Hf O Hf Hf Hf Hf O Hf O Hf Hf O O Hf O Hf O Hf O Hf O O Hf O O O Hf O Hf O O O O O O O O O O Hf O O O O O O O O O O O Hf Hf Hf O Hf O O Hf O O O O Hf O Hf O Hf O O O O Ca La O Ca O O O Ca O Ca Ca La O O O Ca", "tags": "01010000100110100100010101110100001000111101111011010101101111101001001111221122122112121211222211111221222112212122211112221221111212111222212111111111111111111", "positions_angstrom": [[2.121, 7.28, 5.304], [6.308, 8.53, 10.009], [10.264, 1.556, 8.039], [4.365, 0.422, 12.534], [2.691, 8.242, 7.794], [8.355, 8.876, 6.859], [4.831, 10.38, 6.188], [0.05, 10.174, 6.079], [6.236, 0.971, 10.88], [6.27, 8.581, 8.427], [0.687, 0.964, 6.816], [9.606, 6.413, 11.283], [1.489, 2.46, 9.918], [10.127, 7.461, 5.676], [0.404, 7.354, 11.306], [0.096, 8.623, 8.091], [5.405, 4.219, 6.454], [5.35, 5.726, 10.288], [1.073, 3.748, 7.644], [0.381, 2.865, 8.799], [3.674, 9.359, 5.61], [9.217, 2.847, 11.028], [3.021, 3.514, 5.781], [9.364, 4.354, 17.882], [0.8, 4.905, 5.32], [6.751, 4.218, 12.508], [6.117, 3.236, 13.592], [3.031, 0.686, 13.451], [0.868, 6.426, 5.888], [5.9, 4.462, 11.11], [1.425, 3.586, 6.069], [3.498, 0.993, 8.411], [4.831, 1.484, 5.714], [4.603, 10.494, 7.781], [7.621, 9.286, 10.63], [6.742, 6.724, 6.697], [9.913, 8.779, 6.629], [4.023, 2.496, 8.013], [3.62, 0.843, 10.014], [2.524, 4.032, 11.743], [7.854, 0.045, 12.913], [9.064, 9.467, 17.907], [6.857, 8.356, 6.941], [3.892, 6.1, 10.909], [1.489, 6.425, 12.214], [9.623, 3.512, 9.605], [6.358, 7.006, 10.571], [1.055, 6.288, 7.507], [2.863, 5.598, 12.054], [2.599, 5.265, 14.899], [1.317, 7.613, 8.397], [9.369, 7.662, 15.295], [0.813, 2.128, 5.666], [9.838, 7.186, 13.835], [2.126, 0.716, 7.558], [2.222, 9.889, 13.887], [2.001, 1.456, 12.394], [6.137, 9.443, 5.945], [8.836, 1.286, 10.803], [1.342, 7.351, 9.949], [4.772, 0.263, 10.989], [0.055, 3.014, 11.986], [3.48, 5.728, 13.562], [5.452, 5.758, 7.068], [7.661, 0.29, 11.352], [3.242, 7.932, 6.276], [4.287, 6.706, 6.461], [4.981, 9.199, 10.633], [4.372, 2.923, 6.47], [5.309, 5.519, 8.674], [1.609, 2.739, 11.518], [1.927, 6.397, 15.827], [7.281, 0.118, 16.042], [7.83, 5.737, 18.396], [2.334, 3.243, 21.577], [4.085, 4.658, 22.063], [6.169, 8.61, 16.052], [9.578, 3.137, 19.459], [4.084, 9.905, 22.076], [5.839, 5.77, 21.782], [5.955, 8.209, 19.476], [9.333, 3.24, 21.581], [0.584, 4.655, 22.063], [2.51, 8.354, 19.446], [2.791, 1.74, 17.542], [2.334, 0.518, 21.78], [9.206, 8.389, 19.55], [4.083, 8.531, 23.548], [2.191, 2.684, 15.845], [7.58, 3.282, 23.535], [4.182, 0.515, 18.415], [6.082, 4.653, 17.829], [9.335, 1.989, 23.164], [2.334, 8.491, 21.593], [4.081, 3.286, 23.533], [0.585, 9.903, 22.076], [8.878, 1.67, 18.312], [6.876, 7.388, 17.693], [3.991, 1.962, 19.783], [0.485, 5.697, 17.529], [5.668, 9.595, 17.9], [7.586, 4.655, 22.066], [0.584, 6.089, 23.593], [7.492, 9.718, 19.918], [4.085, 0.846, 23.593], [5.832, 3.245, 21.579], [5.832, 8.493, 21.593], [0.668, 4.411, 19.93], [7.613, 4.16, 19.894], [0.585, 0.845, 23.594], [0.587, 3.284, 23.533], [-0.165, 8.96, 15.622], [2.335, 7.236, 23.172], [4.0, 4.46, 19.756], [7.59, 6.089, 23.596], [9.334, 0.512, 21.785], [5.836, 0.518, 21.782], [7.513, 6.974, 20.015], [0.724, 1.867, 19.41], [5.952, 1.698, 18.257], [0.584, 9.278, 19.827], [9.336, 5.768, 21.778], [9.333, 8.489, 21.591], [4.084, 6.09, 23.592], [5.67, 3.359, 19.392], [7.583, 9.903, 22.078], [5.835, 1.993, 23.163], [7.788, 8.039, 14.981], [2.288, 3.11, 19.37], [0.709, 1.444, 15.535], [9.456, 6.395, 16.306], [2.335, 1.994, 23.162], [4.108, 9.743, 19.992], [2.333, 5.77, 21.777], [3.684, 4.361, 15.721], [2.679, 9.551, 17.798], [7.507, 0.325, 17.944], [7.585, 0.844, 23.598], [9.336, 7.236, 23.172], [0.585, 8.531, 23.548], [5.836, 7.238, 23.174], [4.254, 7.265, 19.352], [7.58, 8.53, 23.549], [4.868, 9.695, 15.075], [1.411, 4.203, 14.514], [6.058, 1.0, 14.342], [0.466, 0.256, 17.6], [3.486, 1.711, 14.604], [8.04, 7.552, 12.509], [1.841, 6.82, 18.446], [7.118, 5.603, 13.248], [4.84, 7.081, 15.93], [5.764, 5.125, 15.14], [8.184, 3.635, 11.933], [10.078, 5.114, 13.204], [3.891, 5.781, 17.719], [-0.105, 10.186, 13.672], [9.724, 6.667, 18.835], [0.098, 8.85, 11.802], [1.745, 4.05, 17.528], [2.99, 8.501, 15.537]]}, "run_times": ["melt and quench of 2 cells with the learned potential PET-MAD, 64 runs (161 atoms): 1,942 to 5,912 s each on 4 vCPUs (AMD EPYC, Intel Xeon).", "r²SCAN relaxation, 128 runs (161 atoms): 113 to 760 s each on 16 vCPUs (AMD EPYC, Intel Xeon).", "HSE06 single point, 4 runs (161 atoms): 579 to 783 s each on 16 vCPUs (AMD EPYC, Intel Xeon)."]}